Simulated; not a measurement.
{"formula": "GaS", "space_group": "P6_3/mmc", "property": "the elastic constants, and the bulk, shear and Young's moduli, in a hybrid", "method": {"name": "small strains in a hybrid, starting from the crystal as relaxed in r²SCANh", "program": "dft", "run_in": "r²SCANh", "as_run": ["The DFT code strained the relaxed crystal in r²SCANh. Its stresses are corrected for a coarse k-mesh by runs of r²SCAN."], "by_quantity": ["bulk modulus: r²SCANh, Hill's mean"], "in_general": "The crystal is strained slightly along each independent direction, in the hybrid that relaxed it and its own magnetic order. Each cell's atoms are relaxed on a coarse k-mesh, and r²SCAN's change of stress on a fine one corrects for that, except in a magnetic or correlated insulator, or where a strain nearly closes r²SCAN's gap. The moduli are Hill's means at 0 K. The DFT code relaxes the crystal and each strained cell's atoms, and gives the stresses. Our own scripts combine them and fit the constants."}, "notes": ["The DFT code strained the relaxed crystal in r²SCANh. Its stresses are corrected for a coarse k-mesh by runs of r²SCAN."], "caution": "Some of these results are doubtful; see the notes after them.", "structure": {"cell": {"a": 3.589, "c": 16.121}, "sites": [["Ga", "4f", "1/3", "2/3", 0.1742], ["S", "4f", "1/3", "2/3", 0.6084]], "relaxed_in": "r²SCANh", "starting_structure": "a measured one from the Crystallography Open Database"}, "values": {"bulk_modulus_in_GPa": 26, "shear_modulus_in_GPa": 17, "Young's_modulus_in_GPa": 42}, "notes_on_the_results": {"notes": ["Elastic constants in GPa (atoms relaxed under strains of about 1%, x along a and y in the plane of a and b): C₁₁ = 120, C₁₂ = 30.5, C₁₃ = 5.0, C₃₃ = 15.9, C₄₄ = 4.8.", "A polycrystal, by Hill's mean: bulk modulus 26.0 GPa, shear modulus 17.1 GPa, Young's modulus 42.2 GPa, Poisson's ratio 0.23. The crystal is so anisotropic that the mean is only a rough guide, since Reuss's and Voigt's bounds put the bulk modulus between 14.4 and 37.5 GPa and the shear modulus between 9.0 and 25.3 GPa.", "Held at the hybrid's lattice and not its own, and with its atoms relaxed, r²SCAN gives a bulk modulus of 26.0 GPa and a shear modulus of 17.1 GPa."]}, "run_times": {"this_calculation": ["r²SCAN relaxation in a fixed cell for the elastic constants, 3 runs (8 atoms, 128 k-points, 3 steps): 10 to 11 s each on 4 vCPUs (AMD EPYC), summing to 31 s.", "r²SCAN relaxation in a fixed cell for the elastic constants, 2 runs (8 atoms, 128 k-points): 12 s (4 steps) and 13 s (6 steps) on 16 vCPUs.", "r²SCANh relaxation in a fixed cell for the elastic constants, 4 runs (8 atoms, 54 k-points): from 44 s to 53 s (both of those: 1 step) on 16 vCPUs, summing to 3.2 min.", "r²SCAN single point for the elastic constants, 8 runs (8 atoms): from 2 s (54 k-points) to 5 s (128 k-points) on 4 vCPUs (AMD EPYC), summing to 27 s.", "Together these used 63 vCPU-minutes."]}}